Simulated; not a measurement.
{"formula": "Ca2AsAt", "space_group": "R-3m", "property": "electric field gradients and quadrupole couplings", "method": {"name": "r²SCAN+rVV10", "program": "dft", "known_error": "In our tests on 74 crystals, 83 quadrupole couplings of various elements lay typically 10% from the measured ones, and within 25% four times in five, though small ones can be far off."}, "notes": ["The gradients are for atoms at rest. Vzz is the tensor's principal value of largest size. A coupling is the size of eQVzz/h, for the isotope's tabulated quadrupole moment Q (Stone, IAEA, INDC(NDS)-0833, 2021).", "Spin–orbit coupling is left out, which can move the gradients at and beside At. In our tests it moved some heavy elements' by next to nothing, and Bi's in Bi₂Se₃ by over half.", "We haven't compared a gradient at At with measurement, so the known error doesn't cover it.", "The remaining notes are on the crystal's structure and ground state.", "Nearly all the compounds of At from which the hull is built are copies of like elements' compounds, so a missing competing phase is likelier than usual.", "Spin–orbit coupling, left out unless a result names it, is strong in At. In our r²SCAN tests it raised four astatides' formation energies by 0.2 eV per At atom, lowered KAtF₄'s by as much, and narrowed the astatides' gaps by up to 0.9 eV.", "The gap in r²SCAN+rVV10 is typically 20 to 30% too narrow, by our tests.", "With spin–orbit coupling a gap in r²SCAN+rVV10 is usually too narrow, so it needn't be nearer the real one than the gap without."], "structure": {"cell": {"a": 4.397, "c": 22.649}, "sites": [["Ca", "6c", 0, 0, 0.2703], ["As", "3a", 0, 0, 0], ["At", "3b", 0, 0, 0.5]], "relaxed_in": "r²SCAN+rVV10", "starting_structure": "a guess, made by putting other elements into another crystal's structure, with its cell estimated from like compounds, by learned potentials and a fit to DFT's volumes"}, "values": {"sites": {"Ca": {"Vzz_1e21_V_per_m2": 1.65, "asymmetry": 0.0, "isotope": "43Ca", "quadrupole_coupling_size_MHz": 1.63, "highest_NQR_line_MHz": 0.35}, "As": {"Vzz_1e21_V_per_m2": 2.9, "asymmetry": 0.0, "Vzz_axis": "along c", "isotope": "75As", "quadrupole_coupling_size_MHz": 21.8, "highest_NQR_line_MHz": 10.9}, "At": {"Vzz_1e21_V_per_m2": 10.4, "asymmetry": 0.0}}}, "ground_state": {"method": "r²SCAN+rVV10", "program": "dft", "energy_above_hull_meV_per_atom": 0, "magnetic_order": "none"}, "notes_on_the_results": {"notes": ["By Löwdin's projections, As's p orbital along the axis of Vzz holds 1.48 electrons, and the two across it 1.45 each on average. These counts move charge from anions to cations, so they compare only between sites with like neighbours, and to about 0.03 electron. In our tests an imbalance of under 0.2 electron followed the gradient poorly."]}, "run_times": {"this_property": ["r²SCAN+rVV10 single point with electric field gradients (4 atoms, 338 k-points): 25 s on 4 vCPUs (Intel Xeon).", "r²SCAN+rVV10 single point (4 atoms, 338 k-points): 16 s on 4 vCPUs (Intel Xeon).", "Together these used 2.7 vCPU-minutes."]}}